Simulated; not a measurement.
{"material": "amorphous Si₁₉Ge₁₀Se₅₄Te₁₇", "family": "infrared chalcogenide glasses", "design": {"base": "Se", "second": "Te", "second_percent": 17, "third": "Si", "third_percent": 19, "fourth": "Ge", "fourth_percent": 10}, "nominal_atomic_percent": {"Ge": 10.0, "Se": 54.0, "Si": 19.0, "Te": 17.0}, "method": "One cell of this glass, which learned potentials quenched from the melt and DFT then relaxed. One cell's values scatter about the glass's. The melts were cooled under a load, which was chosen to bring six trial glasses near their measured densities. So fast a quench leaves more disorder than a real glass has, and the composition may really crystallise or unmix. VASP then calculated the cells in r²SCAN+rVV10 at one k-point, without spin. A cell counts as relaxed if no force is over 0.15 eV/Å. A learned potential proposes how the ions follow a strain or a field, and directions in which it slides are pinned. That can leave one cell's modulus a fifth too high. The moduli are Voigt's averages, an upper bound. Neighbours are counted within 0.4 Å of the sum of their covalent radii but not across four-membered rings, and their means are over the atoms. The mean bond length averages each kind of bond's median. The formation energy is from the elements' crystals and molecules, whose runs had their own cutoff and k-meshes, with no correction. The electrons' responses are plain r²SCAN's. The spectrum is of independent electrons on a finer mesh, with the empty bands raised by HSE06's shift. Tauc's line is fitted where α is 100,000 to 400,000 per cm. The index is at 1550 nm, from that spectrum alone. The index leaves out the defects' absorption, below the Tauc gap or under 0.25 eV in r²SCAN. A nearly gapless cell's index can be a fifth from the others'.", "check_against_measurements": {"summary": "Against measurements on chalcogenide films and glasses, this method's mean error, and its root-mean-square error in a change, were: density 3% low and 4% (32 cases, and 1 with no value); Young's modulus 14% low and 20% (32 cases); index 7% high and 11% (18 cases); dielectric constant κ 4% high and 24% (8 cases, and 2 with no value); Tauc gap 22% low and 29% (27 cases). Over amorphous materials of all sorts, they were 1% high and 2% for 50 bond lengths, and 1% high and 13% for 53 coordination numbers. Between like materials the Tauc gap did no better than predicting no change. There were too few cases to judge dielectric constant κ. No formation energy or thermal conductivity was compared.", "properties": {"density": {"bar": "met", "least_change_taken_as_resolved": "10%"}, "Young's modulus": {"bar": "missed, with an error in a change of 20%, against a bar of 13% and 44% for predicting no change", "least_change_taken_as_resolved": "22%"}, "refractive index": {"bar": "missed, with an error in a change of 11%, against a bar of 3.5% and 22% for predicting no change", "least_change_taken_as_resolved": "13%"}, "mean bond length": {"bar": "missed, with an error in a change of 2.7% among films, against a bar of 2% and 22% for predicting no change", "least_change_taken_as_resolved": "4%"}, "mean coordination number": {"bar": "missed, with an error in a change of 13% (15% among films), against a bar of 10% and 69% for predicting no change", "least_change_taken_as_resolved": "17%"}}, "failed": {"Tauc gap, between like materials": "an error in a change of 29%, against a bar of 9% and 24% for predicting no change"}}, "atoms_in_the_cell": {"Ge": 10, "Se": 54, "Si": 19, "Te": 17}, "density_g_per_cm3": 3.938, "youngs_modulus_gpa": 11.982, "mean_coordination": 2.58, "mean_bond_length_angstrom": 2.382, "formation_energy_ev_per_atom": -0.265, "bulk_modulus_gpa": 8.444, "shear_modulus_gpa": 4.742, "failures": [], "structure_from_the_learned_potential": {"cubic_cell_side_angstrom": 14.748, "positions_angstrom": {"Ge": [[13.114, 0.69, 4.868], [14.692, 7.743, 4.0], [5.312, 4.172, 2.734], [8.746, 6.429, 7.315], [0.468, 7.597, 9.463], [9.265, 12.273, 9.139], [7.728, 9.01, 9.633], [13.983, 11.745, 12.095], [0.557, 14.673, 10.838], [12.754, 8.212, 1.881]], "Se": [[10.533, 7.371, 11.885], [8.468, 1.747, 7.332], [5.785, 13.481, 1.559], [7.859, 7.142, 5.248], [14.745, 5.295, 9.108], [2.284, 10.62, 1.048], [8.747, 10.768, 10.864], [2.836, 3.522, 6.965], [1.57, 1.613, 0.753], [7.034, 1.516, 10.76], [7.313, 5.083, 8.667], [7.255, 13.263, 8.31], [9.63, 3.425, 1.596], [4.775, 0.594, 7.232], [5.749, 2.354, 1.269], [10.057, 1.315, 13.175], [4.166, 6.978, 5.845], [12.338, 7.969, 4.195], [12.0, 4.303, 13.463], [5.952, 9.279, 8.05], [1.191, 10.383, 12.197], [10.388, 4.811, 6.826], [6.003, 3.83, 4.993], [2.152, 13.14, 6.509], [10.174, 14.277, 10.076], [8.181, 4.276, 13.027], [11.887, 10.726, 12.497], [13.312, 8.982, 9.72], [10.836, 7.286, 0.857], [3.03, 4.58, 3.216], [3.512, 0.667, 3.763], [0.436, 13.066, 2.805], [1.231, 4.601, 13.257], [3.458, 13.135, 13.623], [13.404, 4.149, 2.148], [0.559, 5.89, 5.285], [1.311, 1.125, 8.891], [3.257, 1.742, 12.25], [13.131, 10.491, 1.34], [10.417, 3.266, 10.152], [0.37, 1.641, 4.101], [1.224, 8.832, 7.528], [5.199, 12.147, 4.978], [13.797, 7.45, 13.174], [11.181, 2.054, 4.409], [0.142, 7.207, 1.697], [9.689, 8.161, 8.604], [12.629, 0.932, 1.121], [13.918, 12.912, 10.044], [3.831, 13.288, 10.06], [14.522, 13.078, 14.002], [0.998, 9.846, 4.331], [3.67, 5.499, 9.95], [7.28, 0.423, 4.244]], "Si": [[8.254, 0.382, 9.147], [2.742, 14.298, 11.778], [11.741, 6.559, 13.643], [6.772, 13.051, 3.567], [9.104, 3.677, 8.338], [5.552, 0.659, 2.752], [2.944, 14.413, 8.245], [14.429, 2.112, 1.943], [2.142, 5.256, 8.275], [4.005, 14.037, 5.52], [10.003, 3.405, 14.107], [11.674, 2.658, 2.281], [3.94, 4.758, 5.321], [1.283, 2.347, 13.317], [2.056, 6.921, 6.681], [8.85, 2.549, 11.661], [0.404, 10.866, 2.365], [1.655, 11.784, 13.944], [12.427, 8.629, 11.787]], "Te": [[5.55, 10.171, 12.641], [7.158, 9.516, 5.846], [12.666, 0.466, 7.414], [6.597, 6.103, 1.51], [8.781, 11.527, 3.368], [8.593, 12.515, 13.863], [10.034, 13.048, 1.438], [3.666, 4.894, 14.09], [7.06, 10.367, 0.142], [2.737, 7.704, 10.892], [12.825, 13.001, 4.009], [3.428, 7.591, 14.102], [10.604, 13.774, 6.224], [13.938, 1.696, 12.102], [4.762, 8.067, 1.849], [10.861, 11.31, 7.349], [6.487, 7.775, 11.576]]}}, "structure_relaxed_by_dft": {"cubic_cell_side_angstrom": 14.804, "positions_angstrom": {"Ge": [[13.122, 0.663, 4.861], [14.76, 7.731, 3.962], [5.384, 4.206, 2.742], [8.698, 6.435, 7.37], [0.418, 7.532, 9.463], [9.3, 12.309, 9.269], [7.682, 9.144, 9.678], [14.033, 11.789, 12.125], [0.57, 14.724, 10.897], [12.805, 8.2, 1.85]], "Se": [[10.597, 7.384, 11.896], [8.518, 1.732, 7.361], [5.749, 13.524, 1.595], [7.65, 7.207, 5.375], [14.71, 5.244, 9.014], [2.24, 10.646, 1.064], [8.786, 10.809, 10.994], [2.807, 3.523, 6.902], [1.575, 1.579, 0.788], [7.084, 1.531, 10.806], [7.313, 5.042, 8.734], [7.291, 13.304, 8.426], [9.685, 3.459, 1.6], [4.852, 0.61, 7.312], [5.803, 2.345, 1.309], [10.099, 1.357, 13.235], [4.189, 7.015, 5.959], [12.392, 7.888, 4.165], [12.064, 4.326, 13.509], [6.067, 9.729, 7.999], [1.193, 10.437, 12.194], [10.384, 4.839, 6.871], [6.043, 3.863, 5.03], [2.242, 13.198, 6.583], [10.236, 14.342, 10.125], [8.226, 4.314, 13.075], [11.927, 10.772, 12.491], [13.383, 9.005, 9.758], [10.881, 7.319, 0.8], [3.103, 4.664, 3.211], [3.574, 0.7, 3.857], [0.347, 13.109, 2.796], [1.23, 4.611, 13.4], [3.435, 13.16, 13.706], [13.482, 4.138, 2.163], [0.62, 5.878, 5.228], [1.363, 1.13, 8.962], [3.242, 1.73, 12.359], [13.128, 10.495, 1.355], [10.452, 3.256, 10.177], [0.36, 1.569, 4.113], [1.159, 8.812, 7.537], [5.3, 12.199, 5.087], [13.862, 7.499, 13.212], [11.221, 2.078, 4.426], [0.153, 7.218, 1.641], [9.618, 8.178, 8.68], [12.663, 0.932, 1.136], [13.952, 13.0, 10.089], [3.877, 13.376, 10.148], [14.559, 13.089, 14.058], [0.943, 9.866, 4.322], [3.525, 5.351, 10.012], [7.357, 0.381, 4.242]], "Si": [[8.308, 0.389, 9.198], [2.74, 14.339, 11.867], [11.811, 6.582, 13.654], [6.799, 13.072, 3.569], [9.123, 3.673, 8.371], [5.592, 0.65, 2.79], [3.014, 14.492, 8.317], [14.483, 2.082, 1.962], [2.088, 5.217, 8.262], [4.1, 14.091, 5.583], [10.052, 3.448, 14.167], [11.722, 2.673, 2.294], [3.98, 4.806, 5.337], [1.278, 2.357, 13.431], [2.048, 6.917, 6.703], [8.893, 2.578, 11.708], [0.351, 10.901, 2.355], [1.631, 11.79, 13.999], [12.479, 8.667, 11.814]], "Te": [[5.477, 10.327, 12.606], [7.597, 9.655, 5.987], [12.677, 0.449, 7.408], [6.745, 6.149, 1.629], [8.747, 11.505, 3.193], [8.594, 12.838, 13.842], [10.11, 13.09, 1.395], [3.72, 4.864, 14.091], [7.163, 10.576, 14.733], [2.677, 7.62, 10.875], [12.786, 13.022, 4.017], [3.676, 7.577, 14.108], [10.611, 13.787, 6.27], [14.004, 1.679, 12.173], [4.85, 8.077, 1.843], [10.897, 11.343, 7.456], [6.366, 7.903, 11.552]]}}, "run_times": ["melt and quench on a learned NEP in LAMMPS, and an anneal on PET-MAD-S 1.6, 6 runs (100 atoms): 1,132 to 1,513 s each on 4 vCPUs (AMD EPYC).", "r²SCAN+rVV10 relaxation in VASP, 6 runs (100 atoms): 387 to 2,107 s each on 16 vCPUs (AMD EPYC, Intel Xeon).", "r²SCAN response to a field in VASP, 4 runs (100 atoms): 1,671 to 3,280 s each on 16 vCPUs (AMD EPYC).", "r²SCAN+rVV10 force constants in VASP, 4 runs (100 atoms): 580 to 866 s each on 16 vCPUs (AMD EPYC, Intel Xeon).", "r²SCAN+rVV10 elastic constants in VASP, 5 runs (100 atoms): 778 to 1,526 s each on 16 vCPUs (AMD EPYC, Intel Xeon).", "HSE06 levels in VASP, 4 runs (100 atoms): 168 to 296 s each on 16 vCPUs (AMD EPYC).", "r²SCAN optical spectrum in VASP, 4 runs (100 atoms): 617 to 935 s each on 16 vCPUs (AMD EPYC).", "r²SCAN+rVV10 elastic constants in VASP, with no result: 1,474 s on 16 vCPUs (AMD EPYC)."]}